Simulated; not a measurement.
{"title": "Selective deposition: binding and first reactions of Ru(dmbd)(CO)₃ [tricarbonyl(2,3-dimethylbutadiene)ruthenium] on bare Ru(0001)", "notation": "A star marks what is bound to the surface. dmbd is 2,3-dimethylbutadiene and CO is carbonyl.", "series": [{"series": "Selective deposition: Ru(dmbd)(CO)₃ [tricarbonyl(2,3-dimethylbutadiene)ruthenium] on each surface", "what_changes": "the surface"}, {"series": "Selective deposition: each precursor on bare Ru(0001)", "what_changes": "the precursor"}], "method": {"slab": "The slab was cut from the bulk crystal, with 4 atomic layers. The lowest 2 are held at the bulk's places. For this record DFT relaxed all but the 32 held atoms of the slab's 64 (Ru₆₄), in a periodic cell of 10.79 by 10.79 Å at 120° (1.01 nm²) that is 27.5 Å high.", "dft": "Plane-wave PAW DFT, with a cutoff of 540 eV (around which the plane waves fade out), a 3×3 mesh of k-points shifted from Γ by 0.5 and 0.5 of a step, Gaussian smearing of 0.2 eV and a dipole correction. Each gas is one molecule in a box, at the same cutoff. Structures were converged on r²SCAN+rVV10's own forces, to 0.03 eV/Å unless a doubt says otherwise, by our optimiser, in which a learned potential only chooses the next point. Each energy is then a single point with a search for lower electronic states, magnetic ones included. The values in optB88-vdW, rev-vdW-DF2 and RPBE are such single points on r²SCAN+rVV10's structures, and not those methods' own minima or saddles. RPBE has no dispersion term, so can put a state that dispersion binds, as it does a large adsorbed molecule, far too high.", "search_for_poses": "Poses of the whole molecule were proposed by the learned potential PET-MAD-S 1.6.0 and another learned potential, from 240 starts and by brief heating. DFT relaxed 7 of the lowest. The bound state is the lowest that stayed whole, of those and of the reactions' own starts, and a lower one may exist.", "search_for_reactions": "The sorts of reaction were chosen by rule, from the molecule's groups and the face's sites. Each was searched with the potential PET-MAD (PET-MAD-S 1.6, learned from r²SCAN without spin), with D3(BJ) added, from many docked starts at a few sites of each kind and from the lowest poses, by climbing from half-made bonds and by driving them. DFT followed the likeliest paths of the likeliest sorts, going by their tops and by how firmly their products are held. A product is its own path's, and a lower one may lie at another site. A saddle has a negative curvature in DFT, and was followed down on both sides. No barrier was searched for between the gas, the bound state and a path's own start. A lower path, or another reaction altogether, may exist.", "warnings": "The optimiser's points go through the program's interface for dynamics, which can warn of a trajectory's energy whenever the search jumps to an unrelated structure. A real change of electronic state at a given structure shows against its single point, and is then listed as a doubt.", "states": "All of these are r²SCAN+rVV10's, unless a key names another method. An atom's number is its place in the cell, and a bonded neighbour is any atom within about 1.3 times the sum of the covalent radii, which at a saddle can be a mere contact. Energies count from the surface before the step, with any arriving gas far away. An imaginary wavenumber is from DFT's curvature along a direction that the optimiser's model gave, so its size is a lower limit. Where a molecule has no bound empty level, its LUMO is a state of its box. A d band's centre is taken from 10 eV below the Fermi level to 5 eV above. The dipole is the whole cell's, and is positive where its positive end is on top. Positions are those of the molecule and the atoms that hold it, with the vacuum along +z."}, "known_errors": ["This method's transition states missed our check against measurements: r²SCAN+rVV10 put 18 of 19, mostly of small molecules on silicon and metals, lower against the gas than experiments do, and was off by 0.38 eV on average (76% of their mean size, or 3.7 decades in a rate at 250 °C), and rev-vdW-DF2 by 0.30 eV (59%). A second check judged r²SCAN+rVV10's mean errors by pass marks that we fixed beforehand. Its measurements are mostly of small molecules, and its desorptions mostly of weakly bound ones, near 200 K. The 55 free-energy barriers to desorption from metals were 22% off, mostly too high, which passes, but is no better than guessing one value for all (rev-vdW-DF2 was 30% off, mostly too low, and misses). Without Au and Ag r²SCAN+rVV10's error is 32%, which would miss. The 31 on bare oxides and graphite were 18% off, which passes (rev-vdW-DF2 was 29% off, and misses). The 20 prefactors of desorption were 1.5 decades off, mostly too high, which only just passes, but is no better than guessing one value for all. The 16 free-energy barriers to a first reaction on metals were 26% off, mostly too low, which misses (rev-vdW-DF2 was 26% off, mostly too low, and misses). The 14 free-energy barriers to a layer's decomposition on metals were 51% off, mostly too high, which misses, and is no better than guessing one value for all (rev-vdW-DF2 was 50% off, and misses). The worst was four times too high, in a perfect layer that left its fragments no free site, and 3 more layers gave no value. The 10 chances that a precursor reacts at a collision were 4.2 decades off, too high in 8, which misses, and is no better than guessing one value for all (rev-vdW-DF2 was 4.0 decades off, too high in 8, and misses). About half of those references are our estimates from the dose that saturates a face, whereas the calculation is for its best site. The 12 chances that H₂ or CH₄ reacts at a collision with a metal were 1.6 decades off, too high in 12, which passes (rev-vdW-DF2 was 1.0 decades off, too high in 10, and passes). The 43 full layers' densities were 27% off, which misses. On metals the outcome was right for 42 of 43 molecules that react on heating, and 18 of 27 that leave whole, which misses. Another 5 of its slowest cases hadn't ended. No rate was checked for a precursor of Mo, Ru or Hf, on a native oxide, or for any precursor on a layer.", "In r²SCAN+rVV10, 39 bound states moved by 0.02 eV on average (1% of the binding), and by 0.2 eV at most. The tops of 34 fastest reactions moved by 0.11 eV (11% of the barrier): four were lower by 0.1 to 0.5 eV, and three were higher, the worst by 0.8 and 1.2 eV. Once a slower reaction's top fell by 0.5 eV, which made it the fastest. Both searches share their potentials and their rules for sites, so they can miss the same path.", "Outside the rates, energies are electronic ones, extrapolated to no smearing, with no zero-point, thermal or entropy terms and no spin–orbit coupling. They hold for this slab and coverage, and the slab's size wasn't varied for this case.", "The face is one ideal slab, without steps, defects or impurities other than any that its description names, and it carries one such molecule in each cell.", "These are calculated steps on ideal slabs, and no forecast of whether or where a film grows, even where the methods agree. A rule that we built on such steps called 22 of 50 published cases of selective deposition rightly (44%), where always saying “no selectivity” gets 25."], "binding": {"value": {"quantity": "adsorption energy, which is negative where it binds. With its sign turned it's the barrier to desorption, if none lies in the way of adsorption", "eV": {"r²SCAN+rVV10": -4.14, "optB88-vdW": -3.22, "rev-vdW-DF2": -3.49, "RPBE": -0.9}, "agreement": "The slab's 3 methods with dispersion agree on the sign, and span 0.92 eV, or 22% of r²SCAN+rVV10's value. RPBE, without dispersion, has the same sign as r²SCAN+rVV10."}, "relaxed_poses_above_the_lowest_in_r²SCAN+rVV10_eV": "0.00 (it reacted), 0.05 (it reacted), 0.23, 0.23, 0.26, 0.27, 0.28. These are the relaxations' own energies, before any search for a lower magnetic state.", "held_by": "9 bonds between its C and the face's Ru, 3 bonds between its O and the face's Ru and 3 bonds between its Ru and the face's Ru", "shortest_distances_Å": {"its C to the face's Ru": 2.13, "its O to the face's Ru": 2.13, "its Ru to the face's Ru": 2.76}, "its_most_stretched_bond": "C–O, by 9%", "states": {"the surface alone": {"bonded_neighbours_Å": {"Ru49": "9 Ru at 2.57 to 2.70", "Ru57": "9 Ru at 2.57 to 2.70"}, "bader_charges_e": {"Ru49": -0.06, "Ru57": -0.06}, "work_function_eV": 5.15, "d_band_centres_from_the_fermi_level_eV": {"Ru49": -1.65, "Ru57": -1.65}, "dipole_e_Å": 0.02}, "the free molecule": {"bonded_neighbours_Å": {"Ru65": "C84 1.91, C82 1.91, C86 1.91, C71 2.20, C66 2.20, C69 2.21, C67 2.21", "C82": "O83 1.15, Ru65 1.91", "C84": "O85 1.15, Ru65 1.91"}, "bader_charges_e": {"Ru65": 0.87, "C82": 0.99, "C84": 0.99}, "homo_lumo_gap_eV": {"r²SCAN+rVV10": 4.22}}, "the bound molecule": {"bonded_neighbours_Å": {"Ru49": "O83 2.13, C82 2.14, 9 Ru at 2.55 to 2.77", "Ru57": "O85 2.13, C84 2.13, 9 Ru at 2.56 to 2.77", "Ru65": "C86 1.95, C82 2.00, C84 2.00, C71 2.21, C66 2.21, C69 2.23, C67 2.23, Ru53 2.76, Ru58 2.76, Ru54 2.77", "C82": "O83 1.25, Ru65 2.00, Ru49 2.14, Ru53 2.20, Ru54 2.28", "C84": "O85 1.25, Ru65 2.00, Ru57 2.13, Ru53 2.17, Ru58 2.35"}, "bader_charges_e": {"Ru49": 0.2, "Ru57": 0.2, "Ru65": 0.78, "C82": 0.38, "C84": 0.39, "sum over the atoms from the gas": -1.48}, "work_function_eV": 4.12, "dipole_e_Å": 0.58}}, "vibrations": {"method": "r²SCAN+rVV10, harmonic, with imaginary wavenumbers written as negative", "moving_atoms": "C9H10O3Ru", "zero_point_energy_less_the_reactants_eV": -0.05, "wavenumbers_per_cm": [3200, 3200, 3146, 3144, 3112, 3111, 3092, 3089, 3018, 3017, 1513, 1504, 1495, 1488, 1468, 1466, 1463, 1436, 1428, 1418, 1400, 1398, 1362, 1297, 1205, 1045, 1038, 1010, 1005, 1001, 944, 933, 913, 822, 797, 732, 633, 609, 526, 522, 498, 484, 454, 445, 442, 429, 409, 397, 385, 374, 352, 341, 335, 320, 309, 304, 219, 211, 184, 160, 152, 138, 134, 109, 90, 85, 65, 60, 21]}, "positions_Å": "Ru49 1.28 0.75 12.29; Ru53 4.04 0.71 12.53; Ru54 2.66 3.14 12.46; Ru57 6.80 0.75 12.30; Ru58 5.42 3.15 12.47; Ru59 4.04 5.51 12.30; Ru65 4.05 2.37 14.73; C66 2.72 3.09 16.34; C67 3.31 1.87 16.77; C68 2.49 0.67 17.17; C69 4.74 1.82 16.78; C70 5.48 0.57 17.17; C71 5.41 3.00 16.35; H72 1.66 3.08 16.13; H73 3.12 4.05 16.65; H74 1.45 0.81 16.89; H75 2.85 -0.25 16.72; H76 2.54 0.56 18.25; H77 5.05 -0.33 16.72; H78 5.42 0.46 18.25; H79 6.52 0.64 16.88; H80 6.47 2.92 16.14; H81 5.08 3.98 16.65; C82 2.49 1.40 13.93; O83 1.46 0.88 14.41; C84 5.56 1.33 13.94; O85 6.59 0.80 14.41; C86 4.11 4.17 13.98; O87 4.10 5.32 14.43"}, "reactions": [{"sort": "scission of its Ru–CO bond", "equation": "Ru(dmbd)(CO)₃ → Ru(dmbd)(CO)₂* + CO*", "reacting_bonds": {"where_the_path's_search_began": "over one Ru atom", "bonds_to_break": ["Ru65–C84"], "pairs_that_the_search_drew_together": ["Ru65–Ru55", "C84–Ru55"]}, "outcome": "No barrier was found along this path. DFT followed it downhill to the reacted state. It starts 0.02 eV below the reactants apart, with the gas's nearest atom 3.8 Å from one of the surface's. The product has a lower form, which a learned potential found and DFT relaxed, and the way to it wasn't calculated. The reaction energy is that form's.", "values": [{"quantity": "reaction energy with all the products on the surface, from the reactants apart", "eV": {"r²SCAN+rVV10": -4.6, "optB88-vdW": -3.8, "rev-vdW-DF2": -3.95, "RPBE": -1.53}, "agreement": "The slab's 3 methods with dispersion agree on the sign, and span 0.80 eV, or 17% of r²SCAN+rVV10's value. RPBE, without dispersion, has the same sign as r²SCAN+rVV10."}], "states": [{"state": "the path's start", "is": "no minimum, but the point from which DFT's free relaxation began, as the potential's search placed it", "energy_eV": -0.02, "lengths_Å": {"Ru65–C84": 1.96, "Ru65–Ru55": 5.05, "C84–Ru55": 4.01}}, {"state": "the path's end", "is": "a minimum", "energy_eV": -4.36, "lengths_Å": {"Ru65–C84": 3.56, "Ru65–Ru55": 5.39, "C84–Ru55": 3.39}, "bonded_neighbours_Å": {"Ru55": "9 Ru at 2.55 to 2.74", "Ru65": "C82 2.02, C86 2.02, C66 2.18, C71 2.21, C67 2.23, C69 2.23, Ru64 2.61, Ru61 2.64, Ru60 3.12, Ru49 3.14", "C84": "O85 1.20, Ru60 2.03, Ru56 2.05, Ru57 2.17"}, "bader_charges_e": {"Ru55": -0.04, "Ru65": 0.62, "C84": 0.57, "sum over the atoms from the gas": -1.18}, "work_function_eV": 4.4, "dipole_e_Å": 0.42, "other_bonds_since_the_reactants": "Ru49–Ru65, Ru49–C86, Ru52–C86, Ru52–O87, Ru56–C84, Ru57–C84, Ru60–Ru65, Ru60–C84 and 4 more formed"}, {"state": "the settled product", "bonded_neighbours_Å": {"Ru55": "9 Ru at 2.55 to 2.73", "Ru65": "C86 1.97, C82 1.99, C66 2.19, C67 2.19, C69 2.20, C71 2.23, Ru64 2.62, Ru61 2.65, Ru49 2.93", "C84": "O85 1.15, Ru56 1.87"}, "bader_charges_e": {"Ru55": -0.03, "Ru65": 0.61, "C84": 0.92}, "work_function_eV": 4.33, "dipole_e_Å": 0.46}], "positions_Å": {"the settled product": "Ru49 1.35 0.77 12.45; Ru50 0.01 3.17 12.33; Ru52 -2.67 7.77 12.30; Ru55 1.37 5.46 12.30; Ru56 0.02 7.78 12.43; Ru61 -1.40 0.83 12.34; Ru64 5.38 7.75 12.31; Ru65 -0.42 -0.27 14.54; C66 0.46 0.48 16.40; C67 -0.92 0.19 16.63; C68 -1.89 1.26 17.03; C69 -1.34 -1.15 16.33; C70 -2.78 -1.56 16.39; C71 -0.35 -2.06 15.87; H72 0.76 1.52 16.42; H73 1.24 -0.23 16.67; H74 -2.11 1.16 18.10; H75 -1.45 2.25 16.87; H76 -2.83 1.20 16.49; H77 -2.96 -2.41 15.74; H78 -3.46 -0.76 16.12; H79 -3.03 -1.87 17.41; H80 -0.70 -3.01 15.47; H81 0.66 -2.06 16.26; C82 -0.60 1.65 14.04; O83 -0.43 2.78 14.48; C84 -0.13 7.67 14.28; O85 -0.27 7.58 15.43; C86 1.37 -0.78 13.92; O87 2.37 -1.32 14.42"}}, {"sort": "scission of one of its C–H bonds", "equation": "Ru(dmbd)(CO)₃ → C₉H₉O₃Ru* + H*, by C–H scission", "reacting_bonds": {"where_the_path's_search_began": "at a C bonded to one C, two H and one Ru, with the molecule's H brought to a Ru atom bonded to nine Ru, and its C to a Ru atom bonded to nine Ru", "bonds_to_break": ["C71–H80"], "pairs_that_the_search_drew_together": ["H80–Ru56", "C71–Ru52"]}, "outcome": "One saddle was found on the path. The product has a lower form, which a learned potential found and DFT relaxed, and the way to it wasn't calculated. The reaction energy is that form's.", "values": [{"quantity": "barrier, from the bound molecule to the highest saddle", "eV": {"r²SCAN+rVV10": 0.29, "optB88-vdW": 0.35, "rev-vdW-DF2": 0.31, "RPBE": 0.62}, "agreement": "The slab's 3 methods with dispersion span 0.06 eV, or 21% of r²SCAN+rVV10's value."}, {"quantity": "energy of the highest saddle, from the reactants apart", "eV": {"r²SCAN+rVV10": -3.85, "optB88-vdW": -2.87, "rev-vdW-DF2": -3.18, "RPBE": -0.28}, "agreement": "The slab's 3 methods with dispersion agree on the sign, and span 0.98 eV, or 25% of r²SCAN+rVV10's value. RPBE, without dispersion, has the same sign as r²SCAN+rVV10."}, {"quantity": "reaction energy with all the products on the surface, from the reactants apart", "eV": {"r²SCAN+rVV10": -4.82, "optB88-vdW": -3.78, "rev-vdW-DF2": -4.11, "RPBE": -1.1}, "agreement": "The slab's 3 methods with dispersion agree on the sign, and span 1.04 eV, or 22% of r²SCAN+rVV10's value. RPBE, without dispersion, has the same sign as r²SCAN+rVV10."}], "states": [{"state": "the saddle", "is": "a saddle", "energy_eV": -3.85, "lengths_Å": {"C71–H80": 1.55, "H80–Ru56": 1.67, "C71–Ru52": 2.12}, "imaginary_wavenumber_per_cm": 849, "bonded_neighbours_Å": {"Ru52": "C71 2.12, C69 2.32, 10 Ru at 2.67 to 3.11", "Ru56": "H80 1.67, C71 2.07, 9 Ru at 2.63 to 2.77", "C71": "H81 1.14, C69 1.45, Ru56 2.07, Ru52 2.12, Ru53 2.30", "H80": "Ru56 1.67"}, "bader_charges_e": {"Ru52": 0.12, "Ru56": 0.1, "C71": -0.37, "H80": -0.04, "sum over the atoms from the gas": -1.25}, "work_function_eV": 4.51, "dipole_e_Å": 0.35, "other_bonds_since_the_reactants": "Ru49–Ru65, Ru49–C86, Ru50–C86, Ru50–O87, Ru52–Ru65, Ru52–C69, Ru53–C71, Ru53–H81 and 3 more formed, and Ru65–C69 and Ru65–C71 parted"}, {"state": "the settled product", "bonded_neighbours_Å": {"Ru52": "C71 2.11, C69 2.36, 10 Ru at 2.65 to 3.14", "Ru56": "H80 1.83, C71 2.04, 9 Ru at 2.65 to 2.76", "C71": "H81 1.17, C69 1.44, Ru56 2.04, Ru52 2.11, Ru53 2.23", "H80": "Ru56 1.83, Ru60 1.92, Ru55 1.93"}, "bader_charges_e": {"Ru52": 0.12, "Ru56": 0.21, "C71": -0.43, "H80": -0.27}, "work_function_eV": 4.56, "dipole_e_Å": 0.33}], "notes_on_the_results": {"doubts": ["In its product's settled form a further bond (Ru–C) is 43% longer than in the gas, and so has all but parted."]}}], "other_sorts_that_were_searched": [{"sort": "scission of its Ru–dmbd bond", "equation": "Ru(dmbd)(CO)₃ → Ru(CO)₃* + dmbd*", "outcome": "The potential ranked it behind those above, so DFT didn't follow it."}], "rates": {"about": "Rates are by transition-state theory, from each named method's energies on r²SCAN+rVV10's structures, with a value for each temperature. The spread is the range of the methods' logarithms. rev-vdW-DF2 and optB88-vdW are close kin, so their agreement shows little. Gases are ideal, with their translation, rigid rotation, symmetry number and spin. Calculated vibrations are r²SCAN+rVV10's harmonic ones, of the whole molecule and of the surface's light atoms that it engages. A small imaginary one counts as real, and any under 50 cm⁻¹ is raised to that. Estimated vibrations come from a rule of ours, which turns a gas's rigid motions into soft vibrations and is fitted to calculated ones, so their prefactors are only typical ones. On 919 calculated states, most of them outside that fit, it misses the free energy's thermal part by 12% on average (about 13-fold in a rate at 280 °C), and by far more with bulky ligands, so it's shifted to match a like calculated state where there is one. Every site is taken to cover 0.2 nm², to match the calculated one, to ignore its neighbours and to trap each molecule that strikes it while it's empty. Desorption follows from that by detailed balance. “At once” marks a constant over kT/h, about 10¹³ s⁻¹, where this theory fails and no spread is given. A reaction's rate is how fast an unreacted site is converted for good, if that were its only reaction. A product can fall back until its by-product leaves, or until a further step uses it up, which is assumed to take a second. Only the time that a site spends unreacted is counted, so a rate can exceed that step's. A reaction with no barrier, whose product lies below the bound molecule, is taken straight from the gas, with no wait as that molecule, so its rate is an upper limit. An H atom that splits off an arriving molecule on a metal is assumed not to return. The rate includes the wait for a molecule, so it can't exceed the collisions, and methods that all reach that limit may still differ on the barrier. Tunnelling, other conformers and a weakly bound molecule's free gliding are left out, so the spread isn't the whole error. These are single steps on an ideal face, and not rates of growth.", "celsius": [150, 250, 350, 450], "gas_pressure_Pa": 10, "log10_collisions_with_a_site_per_second": [4.2, 4.1, 4.1, 4.1], "the_whole_molecule": {"vibrations": "calculated", "entropy_of_adsorption_J_per_mol_K_at_250_C_and_1_bar": -247, "desorption": {"log10_prefactor_per_second_at_250_C": 20.8, "arrhenius_activation_energy_eV_at_250_C": {"r²SCAN+rVV10": 4.13, "rev-vdW-DF2": 3.48, "optB88-vdW": 3.21}, "log10_rate_constant_per_second": {"r²SCAN+rVV10": [-28.4, -19.0, -12.6, -8.0], "rev-vdW-DF2": [-20.7, -12.7, -7.4, -3.5], "optB88-vdW": [-17.4, -10.1, -5.1, -1.6], "spread": [11.0, 8.9, 7.5, 6.4]}}, "log10_share_of_sites_taken_if_it_did_not_react": {"r²SCAN+rVV10": [0.0, 0.0, 0.0, 0.0], "rev-vdW-DF2": [0.0, 0.0, 0.0, 0.0], "optB88-vdW": [0.0, 0.0, 0.0, 0.0], "spread": [0.0, 0.0, 0.0, 0.0]}}, "reactions": [{"equation": "Ru(dmbd)(CO)₃ → Ru(dmbd)(CO)₂* + CO*", "note": "No barrier was found on the path to its product, so its rate is an upper limit.", "vibrations": "calculated", "log10_chance_that_a_colliding_molecule_reacts_before_it_leaves": {"r²SCAN+rVV10": [0.0, 0.0, 0.0, 0.0], "rev-vdW-DF2": [0.0, 0.0, 0.0, 0.0], "optB88-vdW": [0.0, 0.0, 0.0, 0.0], "spread": [0.0, 0.0, 0.0, 0.0]}, "log10_rate_per_site_per_second_if_it_were_the_only_reaction": {"r²SCAN+rVV10": [4.2, 4.1, 4.1, 4.1], "rev-vdW-DF2": [4.2, 4.1, 4.1, 4.1], "optB88-vdW": [4.2, 4.1, 4.1, 4.1], "spread": [0.0, 0.0, 0.0, 0.0]}}, {"equation": "Ru(dmbd)(CO)₃ → C₉H₉O₃Ru* + H*, by C–H scission", "vibrations": "calculated and estimated", "over_its_transition_state_from_the_bound_molecule": {"log10_prefactor_per_second_at_250_C": 14.1, "log10_rate_constant_per_second": {"r²SCAN+rVV10": [10.5, 11.2, 11.6, 12.0], "rev-vdW-DF2": [10.2, 10.9, 11.4, 11.8], "optB88-vdW": [9.8, 10.6, 11.2, 11.6], "spread": [0.7, 0.6, 0.4, 0.4]}}, "log10_rate_per_site_per_second_if_it_were_the_only_reaction": {"r²SCAN+rVV10": [4.2, 4.1, 4.1, 4.1], "rev-vdW-DF2": [4.2, 4.1, 4.1, 4.1], "optB88-vdW": [4.2, 4.1, 4.1, 4.1], "spread": [0.0, 0.0, 0.0, 0.0]}}]}, "run_times": ["placing of the adsorbate's starts, by geometry alone: 3 s on 4 vCPUs (AMD EPYC).", "relaxations with a learned potential, and not DFT, 2 runs (87 atoms): 4 to 42 s each on one shared H100.", "anneals by molecular dynamics, and relaxations with a learned potential, and not DFT, 4 runs (87 atoms): 21 to 90 s each on one shared H100.", "search for poses with the learned potential PET-MAD-S 1.6.0 and D3 (87 atoms): 1,057 s on 16 vCPUs (AMD EPYC).", "r²SCAN+rVV10 relaxation, with the learned potential PET-MAD choosing the steps, 11 runs (64 to 87 atoms): 103 to 741 s each on 16 vCPUs (AMD EPYC).", "r²SCAN+rVV10 single point, with a search for lower electronic states, 13 runs (64 to 87 atoms): 614 to 908 s each on 16 vCPUs (AMD EPYC).", "r²SCAN+rVV10 relaxation of a molecule in the DFT code, with the learned potential PET-MAD choosing the steps (23 atoms): 43 s on 16 vCPUs (AMD EPYC).", "r²SCAN+rVV10 single point of a molecule in the DFT code, with a search for lower electronic states (23 atoms): 45 s on 16 vCPUs (AMD EPYC).", "search for the step's paths with the learned potential PET-MAD and D3(BJ), 3 runs (87 atoms): 2,551 to 5,458 s each on 16 vCPUs (AMD EPYC, Intel Xeon).", "r²SCAN+rVV10 search for saddles and their ends in the DFT code, with the learned potential PET-MAD choosing the steps, 2 runs (87 atoms): 2,459 to 3,083 s each on 16 vCPUs (AMD EPYC).", "rev-vdW-DF2 single point, with a search for lower electronic states, 6 runs (64 to 87 atoms): 224 to 3,682 s each on 16 vCPUs (AMD EPYC, Intel Xeon).", "optB88-vdW single point, with a search for lower electronic states, 6 runs (64 to 87 atoms): 247 to 390 s each on 16 vCPUs (AMD EPYC).", "RPBE single point, with a search for lower electronic states, 6 runs (64 to 87 atoms): 226 to 3,472 s each on 16 vCPUs (AMD EPYC, Intel Xeon).", "rev-vdW-DF2 single point of a molecule in the DFT code, with a search for lower electronic states (23 atoms): 19 s on 16 vCPUs (AMD EPYC).", "optB88-vdW single point of a molecule in the DFT code, with a search for lower electronic states (23 atoms): 19 s on 16 vCPUs (AMD EPYC).", "RPBE single point of a molecule in the DFT code, with a search for lower electronic states (23 atoms): 17 s on 16 vCPUs (AMD EPYC).", "rev-vdW-DF2 single points on 3 structures in the DFT code, with a search for lower electronic states, 2 runs (87 atoms): 929 to 1,253 s each on 16 vCPUs (AMD EPYC).", "optB88-vdW single points on 3 structures in the DFT code, with a search for lower electronic states, 2 runs (87 atoms): 875 to 1,113 s each on 16 vCPUs (AMD EPYC).", "RPBE single points on 3 structures in the DFT code, with a search for lower electronic states, 2 runs (87 atoms): 854 to 1,126 s each on 16 vCPUs (AMD EPYC).", "r²SCAN+rVV10 search for saddles and their ends in the DFT code, with the learned potential PET-MAD choosing the steps (87 atoms): 301 s on one H200.", "r²SCAN+rVV10 force constants by finite differences in the DFT code, 5 runs (23 to 87 atoms): 676 to 14,414 s each on 16 vCPUs (AMD EPYC, Intel Xeon)."]}